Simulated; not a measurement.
{"formula": "AlCl3", "space_group": "C2/m", "property": "large polarons", "method": {"name": "r²SCAN+rVV10, by Fröhlich's model and Feynman's solution of it, from the band masses, the Born charges and the vibrations at Γ, with the response to a field in r²SCAN", "program": "dft", "known_error": "In our tests on six simple semiconductors and halides, the electrons' coupling lay within 20% of the value that follows from measurements in five (listed by Devreese, arXiv:cond-mat/0004497) and was half of it in CuCl (whose measured phonon we took from memory), and holes, edges of d or f bands and compounds of Pb, Bi or Po weren't tested."}, "notes": ["Masses are in electron masses, at the polar phonons' energy from each band edge, and α is the Fröhlich coupling. The model leaves out short-range forces, which can trap a carrier whatever its α.", "Here k is in the reciprocal vectors of the cell that is given.", "The remaining notes are on the crystal's structure and ground state.", "The gap of a halide in r²SCAN+rVV10 is typically 25 to 35% too narrow, by our tests."], "values": {"electron_frohlich_coupling": 2.44, "electron_polaron_binding_meV": 124, "electron_polaron_mass_m_e": 1.6, "hole_frohlich_coupling": 3.19, "hole_polaron_binding_meV": 163, "hole_polaron_mass_m_e": 3.3, "mean_longitudinal_polar_phonon_meV": 49}, "structure": {"cell": {"a": 5.924, "b": 10.254, "c": 6.12, "beta": 108.36}, "sites": [["Al", "4g", 0, 0.1665, 0], ["Cl", "4i", 0.2165, 0, 0.2294], ["Cl", "8j", 0.2478, 0.1783, 0.7727]], "relaxed_in": "r²SCAN+rVV10", "starting_structure": "a measured one from the Crystallography Open Database"}, "ground_state": {"method": "r²SCAN+rVV10", "program": "dft", "energy_above_hull_meV_per_atom": 0, "magnetic_order": "none"}, "notes_on_the_results": {"notes": ["ε∞ is 2.98 and ε₀ is 5.42, and 1/ε∞ − 1/ε₀, as a mean over directions, is 0.145. The longitudinal polar modes that screen most lie between 31 and 60 meV.", "Electrons, at the zone-boundary point k = (0.5, 0.5, −0.5): the conductivity mass is 0.98, and α uses ⟨√m⟩² = 1.0. Summed over the polar modes, α is 2.44, and with a mean phonon of 49 meV the length √(ħ/2mω) is 8.8 Å. The polaron is bound by 124 meV, and its mass is 1.6. Another valley at the zone-boundary point k = (0, 1, 0), 0.09 eV further from the gap, is left out.", "Holes, at the zone-boundary point k = (0, 1, 0): the conductivity mass is 1.6, and α uses ⟨√m⟩² = 1.7. Summed over the polar modes, α is 3.19, and with a mean phonon of 49 meV the length √(ħ/2mω) is 6.8 Å. The polaron is bound by 163 meV, and its mass is 3.3. By direction and band, the masses run from about 1.0 to 3.1 or more, so one mass stands for them only roughly. Another valley at a point near k = (0.41, 0.44, −0.16), 0.12 eV further from the gap, is left out."]}, "run_times": {"this_property": ["r²SCAN+rVV10 finite-difference Γ-point phonons with their ground state (8 atoms, 60 k-points): 42 s on 4 vCPUs (AMD EPYC 9R45).", "r²SCAN DFPT permittivity and Born charges with their ground state (8 atoms, 60 k-points, further k-points of its own for the field's response): 12 s on 4 vCPUs (Intel Xeon 6975P-C).", "r²SCAN+rVV10 single point with band energies, 2 runs (8 atoms, 60 k-points): 7 s (bands at 105 k-points) and 8 s (bands at 189 k-points) on 16 vCPUs (AMD EPYC).", "r²SCAN+rVV10 single point with band energies, 5 runs (8 atoms, 60 k-points): from 6 s to 9 s (both of those: bands at 5 k-points) on 4 vCPUs (AMD EPYC), summing to 36 s.", "Together these used 10 vCPU-minutes."]}}